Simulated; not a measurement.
{"formula": "Sc3AuIn2", "space_group": "P4/mmm", "property": "magnetic ground state among collinear orders", "method": {"name": "r²SCAN", "program": "dft", "known_error": "On metals with no moment on V to Ni or in an f shell in our tests, it told rightly whether a magnet has a net moment or is an antiferromagnet in 4 of 7, gave moments to 7 of 18 that have no magnetic order, and made weak magnets' moments several times too large. Its competing phases and elements may have used any of our builds. Put on one zero, their energies agreed within 0.13 meV per atom in nine of ten, but about one magnetic run in fifty ended in another state."}, "notes": ["The moments are spins alone, and a site's is that within a sphere whose radius is about 0.4 of its atom's shortest bond.", "A label such as Sc1 counts that element's sites, in the structure's order.", "The values with spin–orbit coupling rest on a further run, with no atom moved and the spins started along c. All the others leave it out.", "r²SCAN can give a metal moments that are too large, or that the real one lacks, and can choose the wrong order."], "caution": "Some of these results are doubtful; see the notes after them.", "values": {"magnetic_order": "antiferromagnetic", "kind_of_order_is_decided_in_this_method": false, "net_moment_μB_per_formula_unit": 0.0, "site_moments_μB": {"Sc1": [0.36, -0.36], "Sc2": [0.14, -0.14]}, "with_spin_orbit": {"sizes_of_spin_moments_μB": {"Sc": {"from": 0.12, "to": 0.36}}}, "without_it_on_the_same_k_points": {"sizes_of_spin_moments_μB": {"Sc": {"from": 0.12, "to": 0.37}}}, "list_of_orders": [{"order": "parallel spins", "energy_meV_per_magnetic_atom": 0}, {"order": "the ground state's order (spins opposed in none of the Sc1–Sc1 pairs at 3.35 Å and all at 11.46 Å)", "energy_meV_per_magnetic_atom": 2.5}, {"order": "spins opposed in half of the Sc1–Sc1 pairs at 3.35 Å and all at 11.46 Å (0.2 μB on Sc)", "energy_meV_per_magnetic_atom": 13.4}, {"order": "spins opposed in half of the Sc1–Sc1 pairs at 3.35 Å and half at 11.46 Å (0.2 μB on Sc)", "energy_meV_per_magnetic_atom": 14.1}]}, "structure": {"cell": {"a": 3.331, "c": 11.595}, "sites": [["Sc", "1a", 0, 0, 0], ["Sc", "2g", 0, 0, 0.3522], ["Au", "1d", 0.5, 0.5, 0.5], ["In", "2h", 0.5, 0.5, 0.1767]], "relaxed_in": "r²SCAN", "starting_structure": "a calculated one from the Alexandria database"}, "ground_state": {"method": "r²SCAN", "program": "dft", "energy_above_hull_meV_per_atom": 30}, "notes_on_the_results": {"notes": ["By their coarse meshes of k-points, the list's energies can be several meV off.", "The magnetic order is undecided, since the lowest states are too close to rank with confidence. The values are for one of them. Spins are parallel out to 10.53 Å, and opposed in all of the Sc1–Sc1 pairs at 11.60 Å and in none at 12.01 Å. The spins form alternating (001) layers, 11.6 Å apart.", "This is the lowest state found from eight collinear starts. The list's distances and energies, per magnetic atom, are from rougher runs with fewer k-points, on the structure relaxed from parallel spins. With the two compared states relaxed and with the full k-points, this state lies 1.1 meV per magnetic atom below parallel spins. The list leaves out further states, from +15.3 up. The atoms that count as magnetic here are 1/3 of the Sc."]}}